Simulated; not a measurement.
{"formula": "HfTiMnCo", "space_group": "P4mm", "property": "magnetocrystalline anisotropy and orbital moments", "method": {"name": "r²SCAN with spin–orbit coupling, in the projected form, by second variation, summed by tetrahedra", "program": "dft", "known_error": "On 20 ferromagnetic metals in our tests, given their measured structures and orders, it had the measured easy direction for 16 and the anisotropy constant within a factor of two for 10, but another order can reverse its sign. r²SCAN has no unique form for spins that can tilt. On 60 random magnets with small cells, in the DFT code but with smearing, older PAW data and coarser k-meshes, the spin–orbit part in its multicollinear form, which we trust less, differed from the projected form's by a median of 21%, and had the other sign for 6. In the projected form, second variation came within 10% of self-consistent runs for 56 of the 58 of those that had both."}, "notes": ["The anisotropy is for 0 K, and includes the dipolar energy. We haven't tested the orbital moments against measurements.", "The remaining notes are on the crystal's structure and ground state.", "r²SCAN puts the magnetic metals Cr, Fe and Co too low in energy beside many of their compounds, so one that has been made can seem unstable, most of all where that element is among its competing phases.", "r²SCAN can give a metal moments that are too large, or that the real one lacks, and can choose the wrong order."], "caution": "Some of these results are doubtful; see the notes after them.", "structure": {"cell": {"a": 3.07, "c": 6.083}, "sites": [["Hf", "1a", 0, 0, 0], ["Ti", "1a", 0, 0, 0.488], ["Mn", "1b", 0.5, 0.5, 0.2607], ["Co", "1b", 0.5, 0.5, 0.7347]], "relaxed_in": "r²SCAN", "starting_structure": "a calculated one from the Alexandria database"}, "values": {"anisotropy_constant_MJ_per_m3": -0.071, "anisotropy_energy_meV_per_magnetic_atom": -0.025, "easy_plane_at_right_angles_to": "c", "direction_is_clear_of_the_k_point_error": false, "orbital_moments_μB": {"spins along c": {"Hf": -0.011, "Ti": 0.001, "Mn": 0.003, "Co": 0.047}, "spins along [110]": {"Hf": -0.008, "Ti": -0.005, "Mn": 0.0, "Co": 0.045}}}, "ground_state": {"method": "r²SCAN", "program": "dft", "energy_above_hull_meV_per_atom": 61, "magnetic_order": "antiferromagnetic"}, "notes_on_the_results": {"notes": ["In the calculated order, spins are parallel out to 4.34 Å, and opposed in all of the Co–Co pairs at 6.08 Å and in none at 6.14 Å. The real crystal's pattern can be another.", "Spin–orbit coupling is added to the collinear state by second variation. In r²SCAN the spin moments within atomic spheres are Hf ±0.09, Ti ±0.21, Mn ±0.06, Co ±1.16 μB.", "The spins come out lying in the plane at right angles to c. Along c they cost 0.0253 meV per magnetic atom more, so K = −0.071 MJ/m³, to within about 0.074 from the k-points and how they are summed. K is too near its error, so which direction is easier isn't settled.", "In meV per magnetic atom, the energy along [110] less that along c is made of +0.0031 from spin–orbit coupling in second variation with smearing, −0.0229 from removing the smearing and −0.0055 from the dipolar fields between the atoms (without a sample's shape). Half the change in each element's spin–orbit energy is Hf +0.0010, Ti −0.0288, Mn +0.0087, Co +0.0337. That splits what two elements cause together equally between them, and would add up to the first part if second order were exact. Here the shares add up to +0.0146, which is far from it, so they are at best a rough guide to which element causes the anisotropy.", "Orbital moments are means over a site's atoms, projected on orthogonalised (Löwdin) atomic orbitals, in second variation, and positive where parallel to the atom's spin.", "The elements' parts add up to far more than the first part, as second order isn't enough, so second variation may be far off a self-consistent result.", "The dipolar part is summed over the spin density of the run without spin–orbit coupling. It leaves out each atom's field on itself, taking an atom to be all the points that lie nearest to it. With touching spheres as the atoms, it would be −0.0041 meV per magnetic atom, in place of −0.0055.", "In its projected form, r²SCAN sees the spin density only along the direction that is being tested, so a tilt of the spins away from that direction has no exchange field.", "By the DFT code's own check, second variation's spin–orbit part may be off even in sign, through terms of higher order in the coupling or too coarse a k-mesh.", "The finest k-mesh has 11,664 points. The directions' energies are summed on it by tetrahedra, which have no smearing but converge more slowly with the k-mesh. The density, the spin and orbital moments and the elements' shares have a Gaussian smearing of 0.1 eV. The PAW data and the cutoff, of 561 eV, are the defaults of the DFT code."]}, "run_times": {"this_property": ["r²SCAN single point (8 atoms, 432 k-points, spin-polarised): 46 s on 4 vCPUs (Intel Xeon).", "NumPy and SciPy, dipolar sum over the spin density: 5 s on 4 vCPUs (Intel Xeon).", "r²SCAN single point with force-theorem magnetic anisotropy, continued from the converged state, 2 runs (8 atoms, 432 k-points, spin-polarised): 11 min (3,456-point k-mesh for the non-self-consistent bands) and 28 min (11,664-point k-mesh for the non-self-consistent bands) on 4 vCPUs (Intel Xeon).", "Together these used 2.6 vCPU-hours."]}}